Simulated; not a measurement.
{"formula": "ZnTa2N4", "space_group": "Fd-3m", "property": "Seebeck coefficient against doping and temperature", "of": {"carriers": "holes"}, "method": {"name": "Boltzmann equation at a constant relaxation time, on HSE06's bands with spin–orbit coupling, as our own script fitted them to its levels and r²SCAN's", "program": "The DFT code and BoltzTraP2 26.3.1", "known_error": "In our tests on 16 doped crystals with gaps under 1 eV in r²SCAN, it missed 66 measured coefficients by 20 μV/K in the median, and nine in ten by under 70."}, "notes": ["BoltzTraP2 interpolated the bands from 53 k-points that symmetry leaves distinct, and misses further points near the edges by about 1 meV.", "Each mass is that of one parabolic band with as many holes and the same conductivity or Seebeck coefficient.", "While one sign of carrier conducts, the coefficient depends on how the relaxation time changes with energy, and not on its length. The second set of values has scattering in proportion to the density of states, which in doped crystals missed measurements by more, nearly always falling short, and sometimes had the wrong sign.", "Doping only moves the Fermi level in the static crystal's bands, which is crude at 10²¹ per cm³. Phonon drag and polarons are left out, and whether the crystal can be so doped or so heated isn't calculated."], "caution": "Some of these results are doubtful; see the notes after them.", "structure": {"origin_choice": 2, "cell": {"a": 8.728}, "sites": [["Zn", "8a", 0.125, 0.125, 0.125], ["Ta", "16d", 0.5, 0.5, 0.5], ["N", "32e", 0.2609, 0.2609, 0.2609]], "relaxed_in": "r²SCAN", "starting_structure": "a calculated one from the Alexandria database"}, "values": {"net_doping_per_cm3": [1e+18, 1e+19, 1e+20, 1e+21], "seebeck_coefficient_microvolt_per_K": {"300 K": [470, 277, 123, 70], "600 K": [614, 418, 242, 128], "900 K": [687, 514, 326, 172]}, "seebeck_coefficient_with_scattering_by_density_of_states_microvolt_per_K": {"300 K": [402, 209, 48, 18], "600 K": [504, 307, 126, 39], "900 K": [475, 382, 195, 68]}, "conductivity_over_relaxation_time_1e18_per_ohm_m_s": {"300 K": [0.046, 0.45, 3.8, 29], "600 K": [0.036, 0.36, 3.3, 28], "900 K": [0.031, 0.3, 3.0, 26]}, "undoped_seebeck_coefficient_microvolt_per_K": {"600 K": -453, "900 K": -320}, "undoped_seebeck_coefficient_with_scattering_by_density_of_states_microvolt_per_K": {"600 K": -820, "900 K": -598}, "undoped_conductivity_over_relaxation_time_1e18_per_ohm_m_s": {"600 K": 0.00012, "900 K": 0.0086}, "undoped_carriers_of_each_sign_per_cm3": {"600 K": 920000000000000.0, "900 K": 7.2e+16}, "fermi_level_below_the_valence_band_top_eV": {"300 K": [-0.08, -0.01, 0.08, 0.24], "600 K": [-0.22, -0.1, 0.03, 0.22], "900 K": [-0.41, -0.23, -0.04, 0.18]}, "conductivity_mass_in_electron_masses": {"300 K": [0.62, 0.63, 0.74, 0.99], "600 K": [0.78, 0.79, 0.85, 1.0], "900 K": [0.92, 0.93, 0.95, 1.1]}, "seebeck_mass_in_electron_masses": {"300 K": [0.83, 0.84, 1.0, 2.4], "600 K": [1.3, 1.3, 1.5, 2.4], "900 K": [1.8, 1.8, 1.9, 2.5]}, "highest_power_factor_over_relaxation_time_1e10_W_per_m_K2_s": {"300 K": 14, "600 K": 45, "900 K": 78}, "doping_at_that_power_factor_per_cm3": {"300 K": 1e+21, "600 K": 1e+21, "900 K": 1e+21}, "seebeck_coefficient_at_that_power_factor_microvolt_per_K": {"300 K": 70, "600 K": 128, "900 K": 172}, "with_a_coefficient_of_at_least_100_microvolt_per_K": {"highest_power_factor_over_relaxation_time_1e10_W_per_m_K2_s": {"300 K": 7.2}, "doping_at_that_power_factor_per_cm3": {"300 K": 2e+20}, "seebeck_coefficient_at_that_power_factor_microvolt_per_K": {"300 K": 100}}, "gap_of_these_bands_eV": 1.1}, "ground_state": {"method": "r²SCAN", "program": "dft", "energy_above_hull_meV_per_atom": 30, "magnetic_order": "none"}, "notes_on_the_results": {"notes": ["The bands are r²SCAN's, corrected by a fit to HSE06's own levels at 34 k-points. Near the edges the fit misses a point that is left out of it by about 5 meV, on average.", "The bands have a gap of 1.10 eV, against a gap of 0.55 eV in r²SCAN with spin–orbit coupling.", "Within 0.3 eV of their top, the valence bands have maxima at Γ (one valley, shared by 2 bands) and at Γ (one valley, 0.12 eV lower).", "The undoped crystal's own electrons and holes change the coefficient by 10 μV/K or more up to 10¹⁸ per cm³ at 900 K, and the second set's often at heavier doping and lower temperature too. Those values hang on the gap, and on giving electrons and holes the same relaxation time.", "The undoped values hang on the gap, and the coefficient above all on the assumption that electrons and holes have the same relaxation time. At 600 and 900 K they hold only for a perfect crystal, since a real one's defects can outnumber so few carriers. At 600 K the coefficient can be tens of μV/K off, since the sums count no state over 18 kT from the Fermi level. At 300 K the gap is too wide for the sums to give them.", "The highest power factor is sought among the dopings of 10¹⁷ to 10²¹ per cm³ that give the coefficient the carriers' own sign, and leave the Fermi level within 0.5 eV of the gap. At 300, 600 and 900 K it is still rising at one of those limits. At 300 K its coefficient is under 100 μV/K in size, so the carriers' own conduction of heat would leave a poor thermoelectric.", "The remaining notes are on the crystal's structure and ground state.", "At its size, the gap in r²SCAN is typically 20 to 40% too narrow, by our tests, and can be under half the real one."]}, "run_times": {"this_property": ["r²SCAN+SOC single point with band energies, 4 runs (14 atoms, 5×5×5 k-mesh): from 6 s (bands at 4 k-points) to 10 s (bands at 51 k-points) on 16 vCPUs (AMD EPYC), summing to 31 s.", "Gaussian-process model of a hybrid's correction to the bands, 3 runs: 1 to 2 s each on 4 vCPUs (AMD EPYC), summing to 5 s.", "HSE06+SOC single point with band energies, 2 runs (14 atoms, 3×3×3 k-mesh, light settings): 53 s (bands at 12 k-points) and 68 s (bands at 18 k-points) on 16 vCPUs (AMD EPYC).", "BoltzTraP2, band interpolation and Boltzmann transport (14 atoms, 8 bands, 53 irreducible k-points): 4 s on 4 vCPUs (AMD EPYC).", "BoltzTraP2, band interpolation and search for valleys (14 atoms, 8 bands, 53 irreducible k-points): 3 s on 4 vCPUs (AMD EPYC).", "Together these used 41 vCPU-minutes."]}}